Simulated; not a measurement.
{"series": "Capture at the levels of S_N in β-Si₃N₄", "what_changes": "the charge", "about": "These values are gathered from the members' own records, and the series may have further members that aren't given here. A pair of members is compared in the methods that have both. The methods disagree on it if two put it in opposite orders, each by more than any stated margin, and it's otherwise too close to tell if one is within that margin. Signs are counted likewise. A percentage is null where the mean size is within the margin. Agreement between methods doesn't show that they're right.", "quantities": [{"quantity": "the level above the valence band, in eV", "methods_and_checks": ["DFT, in supercells of 120 to 224 sites, with the screened hybrid HSE06, r²SCAN with 1/ε∞ of exact exchange (DD-r²SCAN), the middle-range hybrid HISS and plain r²SCAN. Each has its own band edges and its own curves, along the line between the two charges' minima. A small v is a vacancy. HSE06's levels passed their lab check, missing 55 measured ones, mostly in Si, Ge and GaN, by 0.13 eV on average (10% of the gap), while HISS's and r²SCAN's failed it. HSE06's differences within a host missed by 0.14 eV, nearly their own mean size, its only three in oxides were about 0.4 eV too shallow, and no gate oxide or silicon nitride was checked."], "members": [{"member": "(+1/0)", "note": "It lies on site 1 of N's 2 kinds (3 Si at a mean 1.73 Å in the crystal). 0 is never the stable charge. Its own record has further notes.", "HSE06": 4.17, "DD-r²SCAN": 4.71, "HISS": 4.78, "r²SCAN": 3.46}, {"member": "(0/-1)", "note": "It lies on site 1 of N's 2 kinds (3 Si at a mean 1.73 Å in the crystal). 0 is never the stable charge.", "HSE06": 3.65, "DD-r²SCAN": 4.4, "HISS": 4.36, "r²SCAN": 3.1}], "agreement": {"margin": 0.03, "all methods": {"on_each_member's_sign": {"agree": 2, "disagree": 0}, "on_each_pair's_order": {"disagree": 0}}, "DD-r²SCAN against HSE06": {"on_each_member's_sign": {"agree": 2, "disagree": 0}, "on_each_pair's_order": {"disagree": 0}, "mean_difference": 0.645, "mean_absolute_difference_as_percent_of_the_mean_size": 16.5, "mean_absolute_difference_in_changes_between_members_as_percent_of_their_mean_size": 40.4}, "HISS against HSE06": {"on_each_member's_sign": {"agree": 2, "disagree": 0}, "on_each_pair's_order": {"disagree": 0}, "mean_difference": 0.66, "mean_absolute_difference_as_percent_of_the_mean_size": 16.9, "mean_absolute_difference_in_changes_between_members_as_percent_of_their_mean_size": 19.2}, "r²SCAN against HSE06": {"on_each_member's_sign": {"agree": 2, "disagree": 0}, "on_each_pair's_order": {"disagree": 0}, "mean_absolute_difference_as_percent_of_the_mean_size": 16.1, "mean_absolute_difference_in_changes_between_members_as_percent_of_their_mean_size": 30.8}}}, {"quantity": "the mean of the two charges' relaxation energies, in eV", "methods_and_checks": ["DFT, in supercells of 120 to 224 sites, with the screened hybrid HSE06, r²SCAN with 1/ε∞ of exact exchange (DD-r²SCAN), the middle-range hybrid HISS and plain r²SCAN. Each has its own band edges and its own curves, along the line between the two charges' minima. A small v is a vacancy. These missed their lab check: 20 in HSE06, mostly in GaN, were too large by 0.17 eV on average (53% of their mean), as an offset and not a factor, though changes within a host were good to 28%."], "members": [{"member": "(+1/0)", "note": "It lies on site 1 of N's 2 kinds (3 Si at a mean 1.73 Å in the crystal). 0 is never the stable charge. Its own record has further notes. HSE06's, HISS's and r²SCAN's rest on an extended curve.", "HSE06": 2.31, "DD-r²SCAN": 2.38, "HISS": 2.49, "r²SCAN": 2.33}, {"member": "(0/-1)", "note": "It lies on site 1 of N's 2 kinds (3 Si at a mean 1.73 Å in the crystal). 0 is never the stable charge.", "HSE06": 1.33, "DD-r²SCAN": 1.37, "HISS": 1.42, "r²SCAN": 1.27}], "agreement": {"margin": 0.03, "all methods": {"on_each_member's_sign": {"agree": 2, "disagree": 0}, "on_each_pair's_order": {"disagree": 0}}, "DD-r²SCAN against HSE06": {"on_each_member's_sign": {"agree": 2, "disagree": 0}, "on_each_pair's_order": {"disagree": 0}, "mean_difference": 0.055, "mean_absolute_difference_as_percent_of_the_mean_size": 3.0, "mean_absolute_difference_in_changes_between_members_as_percent_of_their_mean_size": 3.1}, "HISS against HSE06": {"on_each_member's_sign": {"agree": 2, "disagree": 0}, "on_each_pair's_order": {"disagree": 0}, "mean_difference": 0.135, "mean_absolute_difference_as_percent_of_the_mean_size": 7.4, "mean_absolute_difference_in_changes_between_members_as_percent_of_their_mean_size": 9.2}, "r²SCAN against HSE06": {"on_each_member's_sign": {"agree": 2, "disagree": 0}, "on_each_pair's_order": {"disagree": 0}, "mean_difference": -0.02, "mean_absolute_difference_as_percent_of_the_mean_size": 2.2, "mean_absolute_difference_in_changes_between_members_as_percent_of_their_mean_size": 8.2}}}, {"quantity": "the classical barrier to capturing an electron, in eV, where the level is in the gap and the curves give one under 2.5", "methods_and_checks": ["DFT, in supercells of 120 to 224 sites, with the screened hybrid HSE06, r²SCAN with 1/ε∞ of exact exchange (DD-r²SCAN), the middle-range hybrid HISS and plain r²SCAN. Each has its own band edges and its own curves, along the line between the two charges' minima. A small v is a vacancy. These missed their lab check: half of 16 in HSE06 were 0.12 to 2.3 eV where the measured activation energy is under 0.09, so a high one doesn't show that the real capture is slow."], "members": [{"member": "(+1/0)", "note": "It lies on site 1 of N's 2 kinds (3 Si at a mean 1.73 Å in the crystal). 0 is never the stable charge. Its own record has further notes. HSE06's, DD-r²SCAN's, HISS's and r²SCAN's rest on an extended curve.", "HSE06": 0.04, "DD-r²SCAN": 0.01, "HISS": 0.02, "r²SCAN": 0.07}, {"member": "(0/-1)", "note": "It lies on site 1 of N's 2 kinds (3 Si at a mean 1.73 Å in the crystal). 0 is never the stable charge.", "r²SCAN": 0.07}]}, {"quantity": "the classical barrier to capturing a hole, in eV, where the level is in the gap and the curves give one under 2.5", "methods_and_checks": ["DFT, in supercells of 120 to 224 sites, with the screened hybrid HSE06, r²SCAN with 1/ε∞ of exact exchange (DD-r²SCAN), the middle-range hybrid HISS and plain r²SCAN. Each has its own band edges and its own curves, along the line between the two charges' minima. A small v is a vacancy. These missed their lab check: half of 16 in HSE06 were 0.12 to 2.3 eV where the measured activation energy is under 0.09, so a high one doesn't show that the real capture is slow."], "members": [{"member": "(+1/0)", "note": "It lies on site 1 of N's 2 kinds (3 Si at a mean 1.73 Å in the crystal). 0 is never the stable charge. Its own record has further notes."}, {"member": "(0/-1)", "note": "It lies on site 1 of N's 2 kinds (3 Si at a mean 1.73 Å in the crystal). 0 is never the stable charge. HSE06's, HISS's and r²SCAN's rest on an extended curve."}]}]}